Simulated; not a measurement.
{"formula": "ZnSnO3", "space_group": "R3c", "property": "point defect", "of": {"defect": "Sn on Zn's site"}, "method": {"name": "r²SCAN supercell at one k-point, searched from several starting structures in PBEsol, relaxed in VASP, given its energies by single points in our DFT code, corrected for its size, and set against HSE06's band edges", "program": "VASP 6.6.1 for the supercells' structures, with our DFT code for their energies, our DFT code for the band edges and the permittivity, and pydefect 0.10.1 for the correction", "known_error": "This sort of defect wasn't checked systematically, but donors' levels deeper than 0.1 eV were 0.4 eV from measured ones on average, and anion vacancies' 0.6 eV; formation energies were 0.5 eV off for Schottky and Frenkel pairs, nearly all in halides, and a like calculation of neutral oxygen vacancies was 0.8 eV off. All those tests but the oxygen vacancies' had VASP's energies for the supercells, and not our DFT code's. The cells weren't relaxed again in our DFT code, which would usually change the energies only slightly."}, "notes": ["Charges from +2 to 0 were calculated, in a supercell of 80 atoms whose images lie 10.5 Å apart. There, at one mean-value k-point, away from Γ, VASP relaxed eight defect structures with PBEsol, and then, with r²SCAN, the best at each charge that the defect held. A relaxation stops, often at its first step in the second functional, once it is predicted to gain under 4 meV more in the first or 8 meV in the second, and that gain is counted. One that runs out of steps may have up to 50 meV left. The size correction (after Kumagai and Oba) uses a static permittivity of 13 to 22 by axis.", "The remaining notes are on the crystal's structure and ground state.", "The gap of an oxide of Zn, Cd, In or tetravalent Sn in r²SCAN is often half the real one."], "caution": "Some of these results are doubtful; see the notes after them.", "values": {"host_band_gap_eV": 3.14, "stable_charges": [2, 1, 0], "further_charges_may_be_stable": true, "transition_levels": [{"charges": "+2/+1", "above_valence_band_eV": 3.09, "below_conduction_band_eV": 0.05, "kind": "shallow donor"}, {"charges": "+1/0", "above_valence_band_eV": 3.13, "below_conduction_band_eV": 0.01, "kind": "shallow donor"}], "formation_energy_with_fermi_level_at_valence_band_top_eV": {"+2": -5.43, "+1": -2.34, "0": 0.79}, "formation_energy_with_fermi_level_in_mid_gap_eV": -2.28, "growth_for_these_energies": {"favours_the_defect": "most", "chemical_potentials_from_elements_at_0_K_eV": {"Sn": 0.0, "Zn": -0.47}, "in_equilibrium_with": ["the phases into which the crystal would decompose, in its place", "elemental Sn", "solid SnO₂ from the Materials Project"]}, "opposite_growth": {"chemical_potentials_from_elements_at_0_K_eV": {"Sn": -3.41, "Zn": -2.17}, "in_equilibrium_with": ["the phases into which the crystal would decompose, in its place", "O₂ gas at 1000 K and 1 bar", "solid ZnO from the Materials Project"], "adds_to_formation_energy_eV": 1.7}}, "structure": {"cell": {"a": 5.27, "c": 14.02}, "sites": [["Zn", "6a", 0, 0, 0], ["Sn", "6a", 0, 0, 0.2179], ["O", "18b", 0.0358, 0.3569, 0.2876]], "relaxed_in": "r²SCAN", "starting_structure": "a calculated one from the Materials Project"}, "ground_state": {"method": "r²SCAN", "program": "our DFT code", "energy_above_hull_meV_per_atom": 32, "magnetic_order": "none"}, "notes_on_the_results": {"notes": ["Aligned by the mean electrostatic potential, HSE06's valence-band top lies 0.94 eV below r²SCAN's, and its conduction-band bottom 0.19 eV above r²SCAN's, whose gap is 2.01 eV with the supercell's settings. These values leave out spin–orbit coupling, which hardly changes the ground state's gap. Unless it is said below, a deep level stays put while those edges move, so its depth changes by that edge's shift.", "The formation energies and levels are from single points in our DFT code with r²SCAN, at the same k-point, on the structures that VASP relaxed: the perfect cell's and the defect's at a charge of +2. The elements' energies are our DFT code's too, as the chemical potentials are. The structures, the spins, the orbitals that decide which states count and the band masses are VASP's. So are r²SCAN's own gap and band edges above.", "The level (+2/+1) is shallow: no deeper state of its electron was found by a search that began in PBEsol, and a hydrogen-like model with a calculated band mass of 0.23 free-electron masses binds it by roughly 0.054 eV. The level (+1/0) is shallow: no deeper state of its electron was found by a search that began in PBEsol, and a hydrogen-like model with a calculated band mass of 0.23 free-electron masses binds it by roughly 0.013 eV.", "At a charge of +2, it has 6 O at 2.02 to 2.14 Å, where Zn had 6 O at 1.99 to 2.33 Å.", "These energies put the crystal 32 meV per atom above its competing phases of other formulas, so it is taken as level with them, which narrows the chemical potentials' range or fixes them.", "No run was made at a negative charge, since the search stops where PBEsol shows no level of the defect's own for more electrons, so such a state isn't ruled out.", "O₂ is taken as no richer than at 1000 K and 1 bar, and all else is at 0 K. With the Fermi level less than 2.71 eV above the valence-band top its energy is below zero, so it would form until it had pushed the Fermi level back.", "Only the nearest neighbours are listed, so longer bonds may be left out. HSE06 often makes so wide a gap too narrow, by a few tenths of an eV or, in the widest, by over 2 eV, so levels may lie further from one edge or both than is given, and one just inside the true gap may be missed. The edges' error also passes into the formation energies of charged states, and of those with a shallow or localised carrier.", "The remaining notes are on the crystal's structure and ground state.", "Only estimates put some other structures of this formula higher, so one may still be lower. They rest partly on a stored DFT result in VASP's r²SCAN+rVV10, shifted by a fit to the scale of our DFT code's r²SCAN, and partly on a structure that a learned potential relaxed, and DFT didn't."]}, "run_times": {"this_property": ["Our DFT code, r²SCAN single point, 3 runs: from 4 s (10 atoms, 108 k-points) to 2.4 min (80 atoms, 1 k-point) on 4 vCPUs, summing to 3.2 min.", "Our DFT code, HSE06 single point (10 atoms, 108 k-points): 14 s on 16 vCPUs (Intel Xeon).", "Our DFT code, r²SCAN single point with band energies (10 atoms, 196 k-points, bands at 4 k-points): 5 s on 4 vCPUs (AMD EPYC).", "Our DFT code, r²SCAN DFPT Γ-point phonons, permittivity and Born charges with their ground state (10 atoms, 5×5×5 k-mesh, further k-points of its own for the field's response): 28 s on 16 vCPUs (AMD EPYC).", "pydefect, finite-size charge corrections, 10 runs: 2 to 4 s each on 4 vCPUs, summing to 26 s.", "Its runs, timed or not, include those on the perfect crystal, and any on an element, but not those behind its hull of competing phases."]}}